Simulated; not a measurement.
{"title": "On bare α-MoO₃(010), PF₅ hands one F to one Mo atom, while the rest of it bonds to an O atom", "sort": "barrier of a ligand's transfer to an oxide", "process": "A model of a step in thermal atomic layer etching. Materials and reagents are varied systematically, so this pair needn't be a known or workable etch.", "equation": "O* + PF₅ → O–PF₄* + F*", "notation": "A star marks what is bound to the surface. Each gas is the one written molecule, though some would condense or form dimers, as those of Al and Ga do strongly.", "surface": "bare α-MoO₃(010). The reacting atom is one of the top Mo atoms, chosen for its low coordination. It starts with 6 O as neighbours. Only paths that hand the ligand to that atom were searched.", "series": [{"series": "On oxides, PF₅ hands one F to a metal atom, while the rest of it bonds to an O atom", "what_changes": "the surface", "here": "bare α-MoO₃(010)"}, {"series": "On bare α-MoO₃(010), a reagent hands one F to one Mo atom, while the rest of it bonds to an O atom", "what_changes": "the reagent", "here": "PF₅"}, {"series": "On bare α-MoO₃(010), MF₅ hands one F to one Mo atom, while the rest of it bonds to an O atom", "what_changes": "the central atom M", "here": "P"}], "method": {"slab": "The slab was cut from the bulk crystal, with one double layer of octahedra, of which the lower Mo and two in three of their O are held. For this record DFT relaxed all but the 27 held atoms of the slab's 72 (Mo₁₈O₅₄), in a periodic cell of 11.04 by 11.71 Å at 90° (1.29 nm²) that is 22.5 Å high.", "dft": "Plane-wave PAW DFT in our DFT code, with a cutoff of 570 eV (around which the plane waves fade out), the Γ point alone, Gaussian smearing of 0.02 eV and a dipole correction. Each gas is one molecule in a box, at the same cutoff. Structures were converged on r²SCAN+rVV10's own forces, to 0.03 eV/Å unless a doubt says otherwise, by our optimiser, in which a learned potential only chooses the next point. Each energy is then a single point with a search for lower electronic states, magnetic ones included. The values in HSE06-D3(BJ), rev-vdW-DF2, RPBE and ωB97M-V are such single points on r²SCAN+rVV10's structures, and not those methods' own minima or saddles. RPBE has no dispersion term, so can put a state that dispersion binds, as it does a large adsorbed molecule, far too high. VASP 6.6.1 repeated r²SCAN+rVV10's single points, with its own PAW datasets and a cutoff of 600 eV.", "search": "Paths were searched with the potential PET-MAD (PET-MAD-S 1.6, learned from r²SCAN without spin), with D3(BJ) added. From 40 choices of reacting atoms it relaxed 410 poses with the bonds half made, tried to climb from 50 of them to saddles, and drove the bonds from 30 other starts, and found 21 paths, repeats included. The choices were of these sorts: P goes to a terminal O of the same Mo atom; P goes to a bridging O of the same Mo atom; P goes to a terminal O that isn't bonded to that Mo atom; P goes to a bridging O that isn't bonded to that Mo atom. A path, or another reaction altogether, may exist.", "zero_point_terms": "They are harmonic, from the vibrations of 15 atoms at and around the reacting bonds, with all the others held.", "warnings": "The optimiser's points go through the program's interface for dynamics, which can warn of a trajectory's energy whenever the search jumps to an unrelated structure. A real change of electronic state at a given structure shows against its single point, and is then listed as a doubt."}, "known_errors": ["This sort of step hasn't been checked against measurements on surfaces.", "A search with twice the effort and another seed led DFT to a highest saddle or a product over 0.1 eV lower in 8 of 28 repeated cases (by up to 1.19 eV), and to another sort of outcome in 3. On bare oxides alone, it found a lower one in 4 of 7. A finer k-mesh changed 14 cases' energies by 0.003 eV on average (0.4% of their mean size), and by at most 0.01.", "Molecules and crystals passed our check of the changes between like cases, against measured or tabulated enthalpies, which include the vibrations that these energies lack. r²SCAN+rVV10's mean errors, with their shares of the enthalpies' mean size, were 0.17 eV (5%) for 19 sublimations of halides, 0.10 eV (9%) for 13 gaseous dimers and adducts, 0.31 eV (33%) for 9 gas reactions that each exchange two to four F for Cl (half of it from InF₃ alone) and 0.33 eV (35%) for 4 reactions that form gaseous acetylacetonates. In the first two groups its values mostly lie above the enthalpies. On r²SCAN+rVV10's structures the four shares were 4, 8, 50 and 52% in HSE06-D3(BJ); 11, 10, 39 and 46% in rev-vdW-DF2; 43, 42, 41 and 53% in RPBE; 4, 5, 35 and 24% in ωB97M-V.", "Energies are electronic ones, extrapolated to no smearing, with no zero-point, thermal or entropy terms and no spin–orbit coupling. They hold for this slab and coverage, and the slab's size wasn't varied for this case.", "Products in which the halogen has also taken the site of one of the surface's O weren't sought, so the series leave out the few that turned up. "], "doubts": ["The face's indices are those of the setting Pbnm. The slab is one sheet, which is too thin for a step that removes Mo."], "reacting_bonds": {"where_the_product's_search_began": "P goes to a terminal O that isn't bonded to that Mo atom", "bonds_to_form": ["F77–Mo55", "P73–O70"], "bonds_to_break": ["P73–F77"]}, "outcome": "No path for this step was found, so the barrier is unknown. The search ended thus: “The search hadn't ended after 540 DFT calculations.” The product is the lowest that a separate search with the potential found, relaxed by DFT.", "values": [{"quantity": "barrier", "definition": "No path was found.", "eV": null}, {"quantity": "adsorption energy", "definition": "The energy of the adsorbed complex less that of the reactants apart. It's negative where the gas binds, before it reacts. Only places near the reacting sites were searched.", "eV": {"r²SCAN+rVV10": -0.31, "HSE06-D3(BJ)": -0.25, "rev-vdW-DF2": -0.18, "RPBE": 0.27, "ωB97M-V": -0.29, "r²SCAN+rVV10 in VASP": -0.32}, "agreement": "The slab's 4 methods with dispersion agree on the sign, and span 0.13 eV, or 42% of r²SCAN+rVV10's value. RPBE, without dispersion, has the opposite sign to r²SCAN+rVV10.", "zero_point_term_to_add_eV": {"r²SCAN+rVV10": 0.02}}, {"quantity": "reaction energy", "definition": "The energy of the surface after the step less that of the reactants apart. It's negative where the step releases energy.", "eV": {"r²SCAN+rVV10": 0.38, "HSE06-D3(BJ)": 0.7, "rev-vdW-DF2": 0.58, "RPBE": 1.55, "ωB97M-V": 0.61, "r²SCAN+rVV10 in VASP": 0.37}, "agreement": "The slab's 4 methods with dispersion agree on the sign, and span 0.32 eV, or 84% of r²SCAN+rVV10's value. RPBE, without dispersion, has the same sign as r²SCAN+rVV10.", "zero_point_term_to_add_eV": {"r²SCAN+rVV10": 0.03}}], "notes": ["The ligand lands beside the reacting atom, on Mo61, and not Mo55.", "HSE06-D3(BJ)'s values are less sure, since the program warned of the surface before the step, the adsorbed complex and the surface after the step (dispersion reference change).", "D3's coefficients for Mo switch near these structures, by a step of about 0.15 eV for each such atom, so HSE06-D3(BJ)'s values, and any that build on them, are less sure."], "states": {"about": "All of these are r²SCAN+rVV10's, unless a key names another method. An atom's number is its place in the cell, and a bonded neighbour is any atom within about 1.3 times the sum of the covalent radii, which at a saddle can be a mere contact. Energies count from the surface before the step, with any arriving gas far away. A slab's gap and edges are those of the whole thin slab at its k-points, surface states and underside included, so they aren't the material's own. Where a molecule has no bound empty level, its LUMO is a state of its box. The dipole is the whole cell's, and is positive where its positive end is on top.", "in_order": [{"state": "the surface before the step", "is": "a minimum", "bonded_neighbours_Å": {"Mo55": "O64 1.67, O46 1.75, O37 1.93, O43 1.94, O48 2.18, O28 2.40", "O70": "Mo61 1.67"}, "bader_charges_e": {"Mo55": 2.8, "O70": -0.71}, "gap_eV": {"r²SCAN+rVV10": 2.68, "HSE06-D3(BJ)": 3.66}, "band_edges_from_the_vacuum_eV": {"r²SCAN+rVV10": {"highest_filled": -9.24, "lowest_empty": -6.57}, "HSE06-D3(BJ)": {"highest_filled": -9.99, "lowest_empty": -6.33}}, "dipole_e_Å": 0.03}, {"state": "the arriving gas", "is": "a molecule of PF₅", "lengths_Å": {"P73–F77": 1.54}, "bonded_neighbours_Å": {"P73": "F74 1.54, F75 1.54, F77 1.54, F78 1.58, F76 1.58", "F77": "P73 1.54"}, "bader_charges_e": {"P73": 4.03, "F77": -0.8}, "homo_lumo_gap_eV": {"r²SCAN+rVV10": 9.74, "HSE06-D3(BJ)": 10.92}}, {"state": "the adsorbed complex", "is": "a minimum off the path, the lowest that was found with the gas whole, which may lie at another site", "energy_eV": -0.31, "lengths_Å": {"P73–F77": 1.58, "F74–Mo61": 3.46, "F74–O70": 2.8}, "bonded_neighbours_Å": {"Mo61": "O70 1.67, O52 1.75, O43 1.93, O40 1.93, O54 2.19, O34 2.39", "O70": "Mo61 1.67", "P73": "F76 1.54, F75 1.54, F78 1.54, F77 1.58, F74 1.60", "F74": "P73 1.60", "F77": "P73 1.58"}, "bader_charges_e": {"Mo61": 2.81, "O70": -0.71, "P73": 4.03, "F74": -0.82, "F77": -0.81, "sum over the atoms from the gas": -0.01}, "gap_eV": {"r²SCAN+rVV10": 2.68, "HSE06-D3(BJ)": 3.66}, "dipole_e_Å": 0.08}, {"state": "the surface after the step", "is": "a minimum", "energy_eV": 0.38, "lengths_Å": {"F77–Mo55": 2.93, "P73–O70": 1.59, "P73–F77": 2.83}, "bonded_neighbours_Å": {"Mo55": "O64 1.66, O46 1.75, O37 1.90, O43 2.01, O48 2.18, O28 2.42", "O70": "P73 1.59, Mo61 1.93", "P73": "F75 1.54, F74 1.54, F78 1.58, F76 1.61, O70 1.59", "F77": "Mo61 1.90"}, "bader_charges_e": {"Mo55": 2.8, "O70": -1.3, "P73": 4.0, "F77": -0.6, "sum over the atoms from the gas": 0.16}, "gap_eV": {"r²SCAN+rVV10": 2.63, "HSE06-D3(BJ)": 3.62}, "band_edges_from_the_vacuum_eV": {"r²SCAN+rVV10": {"highest_filled": -9.31, "lowest_empty": -6.67}, "HSE06-D3(BJ)": {"highest_filled": -10.08, "lowest_empty": -6.46}}, "dipole_e_Å": -0.05, "other_bonds_since_the_reactants": "Mo61–F77 formed"}]}, "structures": {"about": "Positions in Å of the reacting groups and the atoms that hold them, with the vacuum along +z. The minima and saddles are r²SCAN+rVV10's. The slab is periodic in its plane, so two bonded atoms may be printed a cell apart.", "the surface before the step": "O28 0.91 -0.01 8.18; O37 2.75 -0.01 10.04; O43 -0.93 -0.01 10.04; O46 0.91 2.02 10.31; O48 0.91 -1.89 10.31; Mo55 0.92 0.28 10.56; Mo61 -2.76 0.28 10.56; O64 0.91 0.13 12.22; O70 -2.76 0.14 12.22", "the surface after the step": "O28 0.92 -0.01 8.16; O37 2.77 0.00 9.99; O43 -0.91 -0.06 9.94; O46 0.90 2.01 10.32; O48 0.92 -1.89 10.31; Mo55 0.98 0.27 10.56; Mo61 -2.64 0.31 10.62; O64 1.08 0.10 12.21; O70 -3.61 0.00 12.26; P73 -3.19 -0.45 13.72; F74 -2.17 0.29 14.62; F75 -3.83 -1.74 14.28; F76 -1.97 -1.33 13.13; F77 -1.48 0.99 11.97; F78 -4.36 0.42 14.33"}, "run_times": ["search for a molecule's low forms with the learned potential OrbMol-v2 (6 atoms): 11 s on 8 vCPUs (Intel Xeon).", "search for the step's paths with the learned potential PET-MAD and D3(BJ), 2 runs (78 atoms): 3,311 to 6,107 s each on 16 vCPUs (AMD EPYC, Intel Xeon).", "r²SCAN+rVV10 relaxation in our DFT code, with the learned potential PET-MAD choosing the steps, 10 runs (72 to 78 atoms): 46 to 295 s each on 16 vCPUs (AMD EPYC, Intel Xeon, Intel Xeon 6975P-C).", "r²SCAN+rVV10 single point in our DFT code, with a search for lower electronic states, 10 runs (72 to 78 atoms): 56 to 172 s each on 16 vCPUs (AMD EPYC, AMD EPYC 9755, Intel Xeon, Intel Xeon 6975P-C).", "r²SCAN+rVV10 relaxation of a molecule in our DFT code, with the learned potential PET-MAD choosing the steps (6 atoms): 34 s on 8 vCPUs (Intel Xeon).", "r²SCAN+rVV10 single point of a molecule in our DFT code, with a search for lower electronic states (6 atoms): 23 s on 8 vCPUs (AMD EPYC 9755).", "r²SCAN+rVV10 search for saddles and their ends in our DFT code, with the learned potential PET-MAD choosing the steps, 2 runs (78 atoms): 5,593 to 5,664 s each on 16 vCPUs (AMD EPYC).", "search for the lowest product with the learned potential PET-MAD and D3(BJ) (78 atoms): 661 s on 16 vCPUs (AMD EPYC).", "rev-vdW-DF2 single point of a molecule in our DFT code, with a search for lower electronic states (6 atoms): 23 s on 8 vCPUs (AMD EPYC 9755).", "RPBE single point of a molecule in our DFT code, with a search for lower electronic states (6 atoms): 11 s on 8 vCPUs (AMD EPYC 9755).", "HSE06-D3(BJ) single point of a molecule in our DFT code, with a search for lower electronic states (6 atoms): 22 s on 8 vCPUs (Intel Xeon).", "ωB97M-V single point of a molecule in our DFT code, with a search for lower electronic states (6 atoms): 64 s on 8 vCPUs (AMD EPYC 9755).", "rev-vdW-DF2 single point in our DFT code, with a search for lower electronic states, 4 runs (72 to 78 atoms): 43 to 74 s each on 16 vCPUs (AMD EPYC, AMD EPYC 9755, Intel Xeon).", "RPBE single point in our DFT code, with a search for lower electronic states, 4 runs (72 to 78 atoms): 26 to 68 s each on 16 vCPUs (AMD EPYC, Intel Xeon).", "HSE06-D3(BJ) single point in our DFT code, with a search for lower electronic states (72 atoms): 15 s on one H200.", "ωB97M-V single point in our DFT code, with a search for lower electronic states, 4 runs (72 to 78 atoms): 28 to 30 s each on one H100.", "HSE06-D3(BJ) single point in our DFT code, with a search for lower electronic states, 3 runs (78 atoms): 17 to 25 s each on one H100.", "r²SCAN+rVV10 force constants by finite differences in our DFT code, 4 runs (72 to 78 atoms): 265 to 1,243 s each on 16 vCPUs (AMD EPYC, Intel Xeon).", "r²SCAN+rVV10 force constants by finite differences in our DFT code (6 atoms): 281 s on 8 vCPUs (AMD EPYC 9755)."]}